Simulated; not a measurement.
{"formula": "Mo2SeS3", "space_group": "P3m1", "property": "surface energy and band edges", "of": {"face": "(0 0 0 1)", "terminations": ["S, with Mo at 1.55 Å, S at 3.09 Å and S at 6.18 Å beneath it as cut", "Se, with Mo at 1.70 Å beneath it as cut"]}, "method": {"name": "r²SCAN+rVV10 on a slab", "program": "dft"}, "notes": ["The cut breaks no bond between nearest neighbours.", "The slab's two sides differ, so its energy and stress are their means, and any pair of numbers is in the order of the terminations.", "The slab is bare and stoichiometric. A learned potential (PET-OMat) chose its cut."], "caution": "Some of these results are doubtful; see the notes after them.", "structure": {"cell": {"a": 3.205, "c": 12.595}, "sites": [["Mo", "1a", 0, 0, 0], ["Mo", "1b", "1/3", "2/3", 0.4899], ["Se", "1a", 0, 0, 0.6252], ["S", "1a", 0, 0, 0.3682], ["S", "1b", "1/3", "2/3", 0.1228], ["S", "1b", "1/3", "2/3", 0.8773]], "relaxed_in": "r²SCAN+rVV10", "starting_structure": "a calculated one from the Materials Project", "slab": {"atoms": 12, "thickness_A": 25.2, "surface_cell": {"a": 3.2, "b": 3.2, "gamma": 120.0}}}, "values": {"mean_surface_energy_J_per_m2": null, "ionisation_energy_eV": null, "electron_affinity_eV": null}, "ground_state": {"method": "r²SCAN+rVV10", "program": "dft", "energy_above_hull_meV_per_atom": 7, "magnetic_order": "none"}, "notes_on_the_results": {"notes": ["As cut, the slab has an electric field inside, from a polar cut or from charge that passes between its sides, and it wasn't relaxed. Another termination of this face needn't have one. Such a field tilts a slab's levels, and makes its energy depend on its thickness. So its figures are unreliable, and none is given as a value.", "The remaining notes are on the crystal's structure and ground state.", "An estimate puts this formula's other structure higher. It rests on a stored DFT result in the DFT code's r²SCAN, shifted by a fit to the scale of the DFT code's r²SCAN+rVV10. Only the shift depends on a structure that a learned potential relaxed.", "At its size, the gap in r²SCAN+rVV10 is typically 20 to 40% too narrow, by our tests, and can be under half the real one."], "on_the_method": {"known_error": "None applies, since it gives no value."}}, "run_times": {"this_property": ["The learned potential PET-OMat, first guess at the structure, which DFT may not use (6 atoms): 8 s on 4 vCPUs (Intel Xeon).", "The learned potential PET-OMat, screening and relaxations of candidate slabs (at most 128 atoms, 13 faces): 3.0 min on 16 vCPUs (AMD EPYC).", "r²SCAN+rVV10 single point, 3 runs: from 6 s (6 atoms, 243 k-points) to 11 s (12 atoms, 81 k-points, cell with vacuum) on 4 vCPUs (AMD EPYC), summing to 28 s.", "r²SCAN+rVV10 single point with band energies (6 atoms, 225 k-points, bands at 1 k-point): 6 s on 4 vCPUs (AMD EPYC).", "HSE06 single point with band energies (6 atoms, 225 k-points, bands at 1 k-point): 23 s on 16 vCPUs (AMD EPYC).", "HSE06 single point (6 atoms, 225 k-points): 22 s on 16 vCPUs (AMD EPYC).", "Together these used 63 vCPU-minutes.", "These runs were for 2 cuts of its faces together."]}}